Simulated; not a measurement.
{"formula": "Sc3SBr7", "space_group": "P3m1", "property": "Bader charges", "method": {"name": "r²SCAN+rVV10, with Bader's analysis of the density", "program": "our DFT code", "known_error": "In our tests on over 100 crystals, our DFT code's and VASP's mean charges of an element differed by 0.01 e in the median, and by about 0.3 e at most, in perchlorates, where our DFT code's match a calculation with all the electrons."}, "notes": ["A Bader charge is not an oxidation state: in a salt it's usually smaller, and in an alloy it also counts how the atoms share the space.", "Our own script averages the atoms' charges, and gives any maximum of the density on a bond between two like atoms of a non-metal or metalloid to those atoms.", "The remaining notes are on the crystal's structure and ground state.", "The gap of a halide in r²SCAN+rVV10 is typically 25 to 35% too narrow, by our tests."], "values": {"mean_charges_e": {"Sc": 1.9, "S": -1.14, "Br": -0.65}, "mean_basin_volumes_Å3": {"Sc": 10.3, "S": 31.5, "Br": 35.2}}, "structure": {"cell": {"a": 7.602, "c": 6.181}, "sites": [["Sc", "3d", 0.1591, 0.8409, 0], ["S", "1a", 0, 0, 0.2143], ["Br", "1b", "1/3", "2/3", 0.7441], ["Br", "3d", 0.4973, 0.5027, 0.2332], ["Br", "3d", 0.8356, 0.1644, 0.7447]], "relaxed_in": "r²SCAN+rVV10", "starting_structure": "a calculated one, made by putting other elements into a structure from the Materials Project or the Crystallography Open Database and relaxing it with the learned potential PET-OMat"}, "ground_state": {"method": "r²SCAN+rVV10", "program": "our DFT code", "energy_above_hull_meV_per_atom": 23, "magnetic_order": "none"}, "run_times": {"this_property": ["Our DFT code, r²SCAN+rVV10 single point with Bader charges (11 atoms, 150 k-points): 48 s on 4 vCPUs (Intel Xeon)."]}}